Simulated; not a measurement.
{"formula": "Sr4PtZr3O12", "space_group": "P-1", "property": "dielectric response", "method": {"name": "r²SCAN perturbation theory, at 0 K", "program": "dft", "known_error": "In our tests against measurements, in r²SCAN, electronic permittivities under 5, in transition metals' compounds, were typically 10% off (4 crystals), and static ones from 20 to 40 were 16% off (20, mostly measured at room temperature)."}, "notes": ["The indices and the reflectance, at normal incidence, hold well below the gap and above the vibrations, and the polarisability is by Clausius and Mossotti's relation. A single permittivity is a mean over directions, and the single index and the reflectance follow from the mean electronic permittivity. The principal indices are listed lowest first, and the birefringence is their spread.", "Tensors have x along a and y in the plane of a and b, and a Born tensor is that of the atom at its site's listed position, with a row for each direction of the field. An element's sites are numbered in the structure's order.", "The listed frequencies are harmonic, at Γ and transverse, with each degenerate set given once. Stability away from Γ wasn't calculated.", "The values leave out spin–orbit coupling.", "The remaining notes are on the crystal's structure and ground state.", "In our tests on compounds of Rh, Ir, Pd, Pt or Au with oxygen or a halogen, the gap in r²SCAN was typically 30 to 50% narrower than HSE06's, which may itself be too wide."], "caution": "Some of these results are doubtful; see the notes after them.", "structure": {"cell": {"a": 5.745, "b": 5.752, "c": 8.155, "alpha": 90.06, "beta": 90.01, "gamma": 90.06}, "sites": [["Sr", "2i", 0.0016, 0.4746, 0.2431], ["Sr", "2i", 0.4957, 0.9778, 0.2435], ["Pt", "1a", 0, 0, 0], ["Zr", "1b", 0, 0, 0.5], ["Zr", "1e", 0.5, 0.5, 0], ["Zr", "1h", 0.5, 0.5, 0.5], ["O", "2i", 0.0609, 0.9885, 0.7547], ["O", "2i", 0.2017, 0.7021, 0.469], ["O", "2i", 0.2253, 0.7334, 0.0307], ["O", "2i", 0.2666, 0.2256, 0.0332], ["O", "2i", 0.2982, 0.2014, 0.4678], ["O", "2i", 0.437, 0.4852, 0.7509]], "relaxed_in": "r²SCAN", "starting_structure": "a guess, made by putting other elements into another crystal's structure, and relaxing or resizing it with learned potentials"}, "values": {"static_permittivity": 27.7, "electronic_permittivity": 4.75, "ionic_permittivity": 23.0, "refractive_index": 2.18, "principal_refractive_indices": [2.171, 2.181, 2.185], "birefringence": 0.014, "reflectance_below_the_gap": 0.138, "electronic_polarisability_Å3_per_formula_unit": 35.7, "static_permittivity_tensor": [[25.9, 0.8, -0.1], [0.8, 30.9, -5.6], [-0.1, -5.6, 26.4]], "electronic_permittivity_tensor": [[4.76, -0.01, 0], [-0.01, 4.74, 0.03], [0, 0.03, 4.75]], "born_charges_e": [{"site": "Sr1", "mean": 2.51, "tensor": [[2.44, 0.11, 0.01], [0.14, 2.58, 0.06], [0.01, 0.07, 2.5]]}, {"site": "Sr2", "mean": 2.51, "tensor": [[2.65, -0.14, 0.01], [-0.15, 2.37, 0.03], [-0.03, 0.02, 2.5]]}, {"site": "Pt", "mean": 3.25, "tensor": [[3.28, -0.06, 0.13], [0.01, 3.22, 0.06], [-0.09, 0.07, 3.23]]}, {"site": "Zr1", "mean": 6.16, "tensor": [[5.89, -0.38, -0.48], [0.32, 5.85, 0], [0.49, -0.11, 6.75]]}, {"site": "Zr2", "mean": 6.46, "tensor": [[6.8, 0.36, -0.59], [-0.32, 6.75, 0.05], [0.46, 0.15, 5.84]]}, {"site": "Zr3", "mean": 5.88, "tensor": [[5.89, 0.38, 0.43], [-0.33, 5.87, -0.01], [-0.38, -0.08, 5.89]]}, {"site": "O1", "mean": -2.44, "tensor": [[-1.48, -0.01, 0.1], [-0.04, -1.34, -0.02], [-0.12, 0.04, -4.5]]}, {"site": "O2", "mean": -2.82, "tensor": [[-3.22, 1.34, -0.03], [1.37, -3.25, -0.09], [-0.03, -0.11, -1.99]]}, {"site": "O3", "mean": -2.48, "tensor": [[-3.04, 1.46, 0.07], [1.62, -3.03, -0.02], [-0.07, 0.07, -1.36]]}, {"site": "O4", "mean": -2.49, "tensor": [[-3.03, -1.58, 0.1], [-1.49, -3.06, 0.08], [-0.06, -0.02, -1.37]]}, {"site": "O5", "mean": -2.82, "tensor": [[-3.23, -1.33, 0.03], [-1.36, -3.24, -0.09], [0.06, -0.06, -1.99]]}, {"site": "O6", "mean": -2.85, "tensor": [[-2.03, -0.01, -0.04], [0.08, -1.87, 0.01], [0.01, -0.01, -4.64]]}], "infrared_active_frequencies_cm-1": [88, 91, 98, 117, 122, 127, 142, 143, 165, 192, 197, 206, 232, 249, 252, 260, 270, 273, 297, 308, 316, 330, 336, 343, 362, 382, 442, 503, 515, 531, 543, 552, 562], "permittivity_that_each_adds": [2.23, 2.12, 0.3, 1.22, 1.07, 1.3, 1.86, 1.05, 0.03, 0.71, 0.57, 0.52, 1.21, 0.14, 0.79, 1.3, 1.22, 0.48, 0.35, 0.42, 0.56, 0.2, 0.15, 0.63, 0.03, 0.07, 0.14, 0.34, 0.25, 0.02, 0.72, 0.52, 0.47], "other_optical_frequencies_cm-1": [78, 98, 110, 116, 130, 146, 152, 165, 168, 236, 254, 279, 306, 311, 368, 378, 392, 435, 570, 634, 682, 723, 768, 805], "highest_polar_longitudinal_frequency_cm-1": 729}, "ground_state": {"method": "r²SCAN", "program": "dft", "energy_above_hull_meV_per_atom": 0, "magnetic_order": "none"}, "notes_on_the_results": {"notes": ["The k-mesh may be coarse for the vibrations. It wasn't refined further, since a small error in their forces would change the static permittivity by under 4%.", "Of the 23.0 that the ions add to the mean permittivity, 2.23 comes from the vibration at 88 cm⁻¹ (kinetic energy 74% Sr, 12% O and 12% Zr), 2.12 from that at 91 cm⁻¹ (72% Sr, 15% O and 11% Zr) and 1.86 from that at 142 cm⁻¹ (55% Sr, 21% O and 17% Pt). The polar vibrations' mean frequency, weighted by what each adds and taken over inverse squares, is 143 cm⁻¹.", "The lowest optical vibration's kinetic energy is 75% Sr and 25% O, and the highest one's 100% O.", "The structure's symmetry forbids piezoelectricity."]}, "run_times": {"this_property": ["r²SCAN DFPT Γ-point phonons, permittivity and Born charges with their ground state (20 atoms, 60 k-points, further k-points of its own for the field's response): 1.9 min on 16 vCPUs (AMD EPYC)."]}}